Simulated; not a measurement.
{"material": "amorphous Zr₀.₈Y₀.₂O₁.₉ on 4H-SiC", "family": "amorphous insulators on GaN and silicon carbide", "design": {"channel": "4H-SiC", "host": "Zr", "guest": "Y", "share": 0.2, "nitrogen": 0}, "what": "one periodic stack of amorphous Zr₀.₈Y₀.₂O₁.₉ and 4H-SiC(0001), with two interfaces", "formula": "Y6Zr24C120H24O69Si120", "method": "Quenched from the melt with the learned potential PET-MAD, and partly relaxed in r²SCAN with the channel's inner planes held. The barriers use this stack's line-up, HSE06 edges for the channel, and dielectric-dependent PBE0 edges for the vibrating glass. The channel is two mirrored halves, whose backs are capped with hydrogen and face each other across a gap.", "check_against_measurements": {"summary": "Barriers for holes were compared with 18 photoemission values from three groups, mostly of simple oxides on GaN. A change of insulator within one group's values was 0.63 eV off, against 1.03 eV for predicting no change, but among the metal oxides alone it was hardly better than predicting no change. Barriers for electrons failed the same check (1.6 eV off, no better than no change), and oxynitrides, the interface's own dipole and the other properties are unchecked.", "properties": {"barrier for holes": {"bar": "missed, with an error in a change of 0.63 eV, where 0.5 was allowed and predicting no change gives 1.03", "least_change_taken_as_resolved": "0.65 eV"}}, "failed": {"barrier for electrons": "an error in a change of 1.63 eV, against a bar of 0.50 and 1.60 for predicting no change"}}, "known_limit": "Against 12 measured cases on GaN and SiC, ten of this method's conduction edges were within about 0.8 eV, as often high as low. MgO's was about 3 eV too low, and that of an oxide of Al and Ti 1.5 eV too high. So a change in the barrier for electrons between insulators was no better than predicting none.", "caveats": ["By our own rule, a cell is partly crystallised if its cations' strongest Bragg peak is over half a perfect crystal's. Glassy ones have 0.15 to 0.4 of it, and some lie between.", "The hybrid's gaps of these glasses can miss those of real films by about 2 eV either way. Silica's is 9.9 eV against a measured 8.9 (Afanas'ev and Stesmans, 2000), and MgO's barriers on GaN are 2.3 eV for holes and 0.1 for electrons, against a measured 1.2 and 2.8 (Supardan and colleagues, 2019)."], "quench_ps": 13.8, "partly_crystallised": false, "strongest_bragg_peak_of_the_cations": 0.387, "barriers_ev": {"electrons": 0.587, "holes": 1.868}, "r2scan_gap_at_one_k_point_ev": 3.025, "largest_force_left_ev_angstrom": 0.074, "structure_from_learned_potential": {"lattice_angstrom": [[9.228, 5.328, 0.0], [-9.228, 5.328, 0.0], [0.0, 0.0, 44.137]], "sites_fractional": [["Si", 0.0037, 0.5047, 0.6188], ["Si", 0.1678, 0.8356, 0.622], ["Si", 0.9983, 0.0007, 0.6228], ["Si", 0.1684, 0.3367, 0.6216], ["Si", 0.3355, 0.6713, 0.6201], ["Si", 0.3357, 0.1687, 0.6218], ["Si", 0.4997, 0.5004, 0.6203], ["Si", 0.6659, 0.8329, 0.6206], ["Si", 0.5016, 0.0041, 0.6203], ["Si", 0.6706, 0.3359, 0.6205], ["Si", 0.8332, 0.6647, 0.62], ["Si", 0.8325, 0.1665, 0.6205], ["C", 0.1701, 0.6712, 0.606], ["C", 0.3342, 0.0026, 0.6071], ["C", 0.1677, 0.1681, 0.608], ["C", 0.3343, 0.5027, 0.6068], ["C", 0.5017, 0.837, 0.6065], ["C", 0.5016, 0.3344, 0.6071], ["C", 0.6665, 0.6666, 0.6065], ["C", 0.8331, 0.9993, 0.6069], ["C", 0.6673, 0.1688, 0.6062], ["C", 0.8348, 0.5005, 0.6057], ["C", 0.9999, 0.8346, 0.6075], ["C", 0.0016, 0.3347, 0.6068], ["Si", 0.1674, 0.6678, 0.5636], ["Si", 0.3332, 0.0005, 0.5641], ["Si", 0.1667, 0.1666, 0.5646], ["Si", 0.3332, 0.5002, 0.5639], ["Si", 0.5003, 0.8341, 0.5637], ["Si", 0.5, 0.3332, 0.564], ["Si", 0.6666, 0.6667, 0.5637], ["Si", 0.8334, 0.9996, 0.5641], ["Si", 0.6666, 0.167, 0.5636], ["Si", 0.8334, 0.4999, 0.5633], ["Si", 0.0, 0.8338, 0.5644], ["Si", 0.0004, 0.3333, 0.5639], ["C", 0.1667, 0.5, 0.5497], ["C", 0.3333, 0.8333, 0.5497], ["C", 0.1667, 1.0, 0.5497], ["C", 0.3333, 0.3333, 0.5497], ["C", 0.5, 0.6667, 0.5497], ["C", 0.5, 0.1667, 0.5497], ["C", 0.6667, 0.5, 0.5497], ["C", 0.8333, 0.8333, 0.5497], ["C", 0.6667, 1.0, 0.5497], ["C", 0.8333, 0.3333, 0.5497], ["C", 0.0, 0.6667, 0.5497], ["C", 0.0, 0.1667, 0.5497], ["Si", 0.1667, 0.5, 0.5068], ["Si", 0.3333, 0.8333, 0.5068], ["Si", 0.1667, 1.0, 0.5068], ["Si", 0.3333, 0.3333, 0.5068], ["Si", 0.5, 0.6667, 0.5068], ["Si", 0.5, 0.1667, 0.5068], ["Si", 0.6667, 0.5, 0.5068], ["Si", 0.8333, 0.8333, 0.5068], ["Si", 0.6667, 1.0, 0.5068], ["Si", 0.8333, 0.3333, 0.5068], ["Si", 0.0, 0.6667, 0.5068], ["Si", 0.0, 0.1667, 0.5068], ["C", 0.1667, 0.6667, 0.4925], ["C", 0.3333, 0.0, 0.4925], ["C", 0.1667, 0.1667, 0.4925], ["C", 0.3333, 0.5, 0.4925], ["C", 0.5, 0.8333, 0.4925], ["C", 0.5, 0.3333, 0.4925], ["C", 0.6667, 0.6667, 0.4925], ["C", 0.8333, 0.0, 0.4925], ["C", 0.6667, 0.1667, 0.4925], ["C", 0.8333, 0.5, 0.4925], ["C", 0.0, 0.8333, 0.4925], ["C", 0.0, 0.3333, 0.4925], ["Si", 0.1667, 0.6667, 0.4497], ["Si", 0.3333, 0.0, 0.4497], ["Si", 0.1667, 0.1667, 0.4497], ["Si", 0.3333, 0.5, 0.4497], ["Si", 0.5, 0.8333, 0.4497], ["Si", 0.5, 0.3333, 0.4497], ["Si", 0.6667, 0.6667, 0.4497], ["Si", 0.8333, 0.0, 0.4497], ["Si", 0.6667, 0.1667, 0.4497], ["Si", 0.8333, 0.5, 0.4497], ["Si", 0.0, 0.8333, 0.4497], ["Si", 0.0, 0.3333, 0.4497], ["C", 1.0, 0.5, 0.4356], ["C", 0.1667, 0.8333, 0.4356], ["C", 0.0, 0.0, 0.4356], ["C", 0.1667, 0.3333, 0.4356], ["C", 0.3333, 0.6667, 0.4356], ["C", 0.3333, 0.1667, 0.4356], ["C", 0.5, 0.5, 0.4356], ["C", 0.6667, 0.8333, 0.4356], ["C", 0.5, 1.0, 0.4356], ["C", 0.6667, 0.3333, 0.4356], ["C", 0.8333, 0.6667, 0.4356], ["C", 0.8333, 0.1667, 0.4356], ["Si", 1.0, 0.5, 0.3927], ["Si", 0.1667, 0.8333, 0.3927], ["Si", 0.0, 0.0, 0.3927], ["Si", 0.1667, 0.3333, 0.3927], ["Si", 0.3333, 0.6667, 0.3927], ["Si", 0.3333, 0.1667, 0.3927], ["Si", 0.5, 0.5, 0.3927], ["Si", 0.6667, 0.8333, 0.3927], ["Si", 0.5, 1.0, 0.3927], ["Si", 0.6667, 0.3333, 0.3927], ["Si", 0.8333, 0.6667, 0.3927], ["Si", 0.8333, 0.1667, 0.3927], ["C", 0.1667, 0.6667, 0.3784], ["C", 0.3333, 0.0, 0.3784], ["C", 0.1667, 0.1667, 0.3784], ["C", 0.3333, 0.5, 0.3784], ["C", 0.5, 0.8333, 0.3784], ["C", 0.5, 0.3333, 0.3784], ["C", 0.6667, 0.6667, 0.3784], ["C", 0.8333, 0.0, 0.3784], ["C", 0.6667, 0.1667, 0.3784], ["C", 0.8333, 0.5, 0.3784], ["C", 0.0, 0.8333, 0.3784], ["C", 0.0, 0.3333, 0.3784], ["H", 0.1667, 0.6667, 0.3542], ["H", 0.3333, 0.0, 0.3542], ["H", 0.1667, 0.1667, 0.3542], ["H", 0.3333, 0.5, 0.3542], ["H", 0.5, 0.8333, 0.3542], ["H", 0.5, 0.3333, 0.3542], ["H", 0.6667, 0.6667, 0.3542], ["H", 0.8333, 0.0, 0.3542], ["H", 0.6667, 0.1667, 0.3542], ["H", 0.8333, 0.5, 0.3542], ["H", 0.0, 0.8333, 0.3542], ["H", 0.0, 0.3333, 0.3542], ["Si", 0.998, 0.5003, 0.9992], ["Si", 0.1628, 0.8281, 0.9991], ["Si", 0.9993, 0.0065, 0.9985], ["Si", 0.1677, 0.3379, 0.0004], ["Si", 0.332, 0.6674, 0.0012], ["Si", 0.33, 0.1665, 0.0005], ["Si", 0.5004, 0.5039, 0.9997], ["Si", 0.6686, 0.8359, 0.0017], ["Si", 0.4992, 0.0012, 0.0001], ["Si", 0.6673, 0.3333, 0.9994], ["Si", 0.8322, 0.6671, 0.9974], ["Si", 0.8319, 0.1689, 0.0001], ["C", 0.1641, 0.6649, 0.0142], ["C", 0.3297, 0.9982, 0.0138], ["C", 0.1657, 0.1693, 0.0143], ["C", 0.3338, 0.5022, 0.0148], ["C", 0.4995, 0.8342, 0.0144], ["C", 0.4993, 0.3342, 0.0129], ["C", 0.6683, 0.6681, 0.0141], ["C", 0.8339, 0.0034, 0.0144], ["C", 0.6656, 0.1668, 0.0145], ["C", 0.8332, 0.502, 0.0134], ["C", 0.9988, 0.8358, 0.012], ["C", 0.999, 0.335, 0.0138], ["Si", 0.1659, 0.6662, 0.0571], ["Si", 0.3324, 0.9995, 0.0568], ["Si", 0.1663, 0.1669, 0.057], ["Si", 0.3335, 0.5003, 0.0573], ["Si", 0.4999, 0.8335, 0.0572], ["Si", 0.5, 0.3336, 0.0565], ["Si", 0.6674, 0.6667, 0.0569], ["Si", 0.8338, 0.0008, 0.0571], ["Si", 0.6666, 0.1667, 0.0571], ["Si", 0.8335, 0.5007, 0.0565], ["Si", 0.9997, 0.8338, 0.056], ["Si", 0.9997, 0.3337, 0.0569], ["C", 0.1667, 0.5, 0.0712], ["C", 0.3333, 0.8333, 0.0712], ["C", 0.1667, 1.0, 0.0712], ["C", 0.3333, 0.3333, 0.0712], ["C", 0.5, 0.6667, 0.0712], ["C", 0.5, 0.1667, 0.0712], ["C", 0.6667, 0.5, 0.0712], ["C", 0.8333, 0.8333, 0.0712], ["C", 0.6667, 1.0, 0.0712], ["C", 0.8333, 0.3333, 0.0712], ["C", 0.0, 0.6667, 0.0712], ["C", 0.0, 0.1667, 0.0712], ["Si", 0.1667, 0.5, 0.1141], ["Si", 0.3333, 0.8333, 0.1141], ["Si", 0.1667, 1.0, 0.1141], ["Si", 0.3333, 0.3333, 0.1141], ["Si", 0.5, 0.6667, 0.1141], ["Si", 0.5, 0.1667, 0.1141], ["Si", 0.6667, 0.5, 0.1141], ["Si", 0.8333, 0.8333, 0.1141], ["Si", 0.6667, 1.0, 0.1141], ["Si", 0.8333, 0.3333, 0.1141], ["Si", 0.0, 0.6667, 0.1141], ["Si", 0.0, 0.1667, 0.1141], ["C", 0.1667, 0.6667, 0.1284], ["C", 0.3333, 0.0, 0.1284], ["C", 0.1667, 0.1667, 0.1284], ["C", 0.3333, 0.5, 0.1284], ["C", 0.5, 0.8333, 0.1284], ["C", 0.5, 0.3333, 0.1284], ["C", 0.6667, 0.6667, 0.1284], ["C", 0.8333, 0.0, 0.1284], ["C", 0.6667, 0.1667, 0.1284], ["C", 0.8333, 0.5, 0.1284], ["C", 0.0, 0.8333, 0.1284], ["C", 0.0, 0.3333, 0.1284], ["Si", 0.1667, 0.6667, 0.1712], ["Si", 0.3333, 0.0, 0.1712], ["Si", 0.1667, 0.1667, 0.1712], ["Si", 0.3333, 0.5, 0.1712], ["Si", 0.5, 0.8333, 0.1712], ["Si", 0.5, 0.3333, 0.1712], ["Si", 0.6667, 0.6667, 0.1712], ["Si", 0.8333, 0.0, 0.1712], ["Si", 0.6667, 0.1667, 0.1712], ["Si", 0.8333, 0.5, 0.1712], ["Si", 0.0, 0.8333, 0.1712], ["Si", 0.0, 0.3333, 0.1712], ["C", 1.0, 0.5, 0.1853], ["C", 0.1667, 0.8333, 0.1853], ["C", 0.0, 0.0, 0.1853], ["C", 0.1667, 0.3333, 0.1853], ["C", 0.3333, 0.6667, 0.1853], ["C", 0.3333, 0.1667, 0.1853], ["C", 0.5, 0.5, 0.1853], ["C", 0.6667, 0.8333, 0.1853], ["C", 0.5, 1.0, 0.1853], ["C", 0.6667, 0.3333, 0.1853], ["C", 0.8333, 0.6667, 0.1853], ["C", 0.8333, 0.1667, 0.1853], ["Si", 1.0, 0.5, 0.2282], ["Si", 0.1667, 0.8333, 0.2282], ["Si", 0.0, 0.0, 0.2282], ["Si", 0.1667, 0.3333, 0.2282], ["Si", 0.3333, 0.6667, 0.2282], ["Si", 0.3333, 0.1667, 0.2282], ["Si", 0.5, 0.5, 0.2282], ["Si", 0.6667, 0.8333, 0.2282], ["Si", 0.5, 1.0, 0.2282], ["Si", 0.6667, 0.3333, 0.2282], ["Si", 0.8333, 0.6667, 0.2282], ["Si", 0.8333, 0.1667, 0.2282], ["C", 0.1667, 0.6667, 0.2425], ["C", 0.3333, 0.0, 0.2425], ["C", 0.1667, 0.1667, 0.2425], ["C", 0.3333, 0.5, 0.2425], ["C", 0.5, 0.8333, 0.2425], ["C", 0.5, 0.3333, 0.2425], ["C", 0.6667, 0.6667, 0.2425], ["C", 0.8333, 0.0, 0.2425], ["C", 0.6667, 0.1667, 0.2425], ["C", 0.8333, 0.5, 0.2425], ["C", 0.0, 0.8333, 0.2425], ["C", 0.0, 0.3333, 0.2425], ["H", 0.1667, 0.6667, 0.2667], ["H", 0.3333, 0.0, 0.2667], ["H", 0.1667, 0.1667, 0.2667], ["H", 0.3333, 0.5, 0.2667], ["H", 0.5, 0.8333, 0.2667], ["H", 0.5, 0.3333, 0.2667], ["H", 0.6667, 0.6667, 0.2667], ["H", 0.8333, 0.0, 0.2667], ["H", 0.6667, 0.1667, 0.2667], ["H", 0.8333, 0.5, 0.2667], ["H", 0.0, 0.8333, 0.2667], ["H", 0.0, 0.3333, 0.2667], ["O", 0.9802, 0.3688, 0.7021], ["Zr", 0.8209, 0.3406, 0.9314], ["O", 0.8058, 0.6327, 0.7123], ["O", 0.7988, 0.2796, 0.7738], ["O", 0.5313, 0.1461, 0.849], ["O", 0.2417, 0.8662, 0.7892], ["O", 0.8267, 0.0455, 0.7198], ["O", 0.8406, 0.8629, 0.9121], ["O", 0.3309, 0.6668, 0.9634], ["O", 0.1168, 0.3068, 0.829], ["O", 0.3247, 0.584, 0.9088], ["O", 0.8311, 0.6637, 0.9603], ["Zr", 0.9927, 0.3508, 0.7935], ["O", 0.4354, 0.3531, 0.8442], ["O", 0.9238, 0.028, 0.85], ["O", 0.1757, 0.345, 0.9633], ["O", 0.1178, 0.5693, 0.7858], ["O", 0.5211, 0.4808, 0.716], ["Zr", 0.0819, 0.7113, 0.7597], ["Zr", 0.1726, 0.5562, 0.6909], ["O", 0.6488, 0.8145, 0.6578], ["Zr", 0.0087, 0.9442, 0.8821], ["O", 0.464, 0.1161, 0.9046], ["Zr", 0.3357, 0.3345, 0.6924], ["Zr", 0.5497, 0.1805, 0.6921], ["O", 0.4745, 0.8632, 0.8489], ["Zr", 0.8625, 0.4973, 0.6898], ["O", 0.5969, 0.8785, 0.9124], ["O", 0.1869, 0.0304, 0.9099], ["Y", 0.9555, 0.2594, 0.8702], ["Zr", 0.5062, 0.6786, 0.9361], ["O", 0.7592, 0.1542, 0.901], ["Zr", 0.6614, 0.6498, 0.6869], ["O", 0.4964, 0.4949, 0.658], ["O", 0.1662, 0.9176, 0.7386], ["O", 0.5586, 0.3385, 0.7905], ["O", 0.8591, 0.3128, 0.8306], ["O", 0.7049, 0.3435, 0.7161], ["O", 0.1458, 0.1743, 0.7067], ["O", 0.1822, 0.0503, 0.8488], ["O", 0.5952, 0.6109, 0.9028], ["O", 0.3898, 0.1702, 0.7177], ["O", 0.5581, 0.0257, 0.7161], ["Zr", 0.5016, 0.8497, 0.6888], ["O", 0.4892, 0.0009, 0.9632], ["O", 0.1655, 0.8095, 0.9616], ["Zr", 0.646, 0.2366, 0.8108], ["O", 0.5568, 0.5711, 0.7736], ["Y", 0.1527, 0.979, 0.6922], ["Zr", 0.1771, 0.6225, 0.9282], ["O", 0.956, 0.7389, 0.8844], ["O", 0.0493, 0.6268, 0.7149], ["O", 0.5061, 0.0098, 0.658], ["O", 0.3132, 0.1543, 0.9628], ["O", 0.9388, 0.1315, 0.7848], ["O", 0.9968, 0.0317, 0.9616], ["O", 0.2572, 0.1689, 0.7891], ["O", 0.9967, 0.0066, 0.6599], ["Zr", 0.3678, 0.1794, 0.8712], ["O", 0.2746, 0.444, 0.7708], ["O", 0.827, 0.1593, 0.6568], ["O", 0.2833, 0.4748, 0.7105], ["O", 0.5973, 0.7599, 0.7138], ["O", 0.3046, 0.8261, 0.9081], ["O", 0.3165, 0.3093, 0.8986], ["Zr", 0.0673, 0.1111, 0.8155], ["O", 0.524, 0.0689, 0.7829], ["O", 0.6809, 0.3305, 0.963], ["O", 0.6798, 0.3384, 0.658], ["Y", 0.3615, 0.7532, 0.8084], ["O", 0.7592, 0.4466, 0.9057], ["Zr", 0.402, 0.4164, 0.8004], ["Zr", 0.325, 0.9851, 0.9375], ["O", 0.5021, 0.5242, 0.9631], ["O", 0.3393, 0.6825, 0.6576], ["Y", 0.4145, 0.5148, 0.8715], ["Zr", 0.3317, 0.0555, 0.7666], ["Zr", 0.4302, 0.6115, 0.7451], ["O", 0.0053, 0.142, 0.9069], ["O", 0.0235, 0.4423, 0.9047], ["Zr", 0.5279, 0.9817, 0.8841], ["O", 0.3472, 0.1754, 0.6599], ["O", 0.8293, 0.1723, 0.9624], ["O", 0.1721, 0.8433, 0.6585], ["O", 0.9998, 0.4992, 0.9612], ["Y", 0.6917, 0.4921, 0.7535], ["Zr", 0.8035, 0.0106, 0.9314], ["Zr", 0.1822, 0.206, 0.9341], ["O", 0.893, 0.6472, 0.7736], ["Y", 0.6978, 0.0309, 0.7574], ["O", 0.6717, 0.8421, 0.9643], ["Zr", 0.9617, 0.1753, 0.6912], ["Zr", 0.7945, 0.6439, 0.9152], ["O", 0.1753, 0.3475, 0.6589], ["O", 0.0126, 0.5233, 0.6556], ["O", 0.5005, 0.7987, 0.7698], ["O", 0.3953, 0.5739, 0.826], ["O", 0.8183, 0.6427, 0.6569], ["O", 0.3335, 0.7307, 0.7158]]}, "structure_after_r2scan": {"lattice_angstrom": [[9.228, 5.328, 0.0], [-9.228, 5.328, 0.0], [0.0, 0.0, 44.137]], "sites_fractional": [["Si", 0.0034, 0.5032, 0.619], ["Si", 0.1676, 0.8342, 0.6222], ["Si", 0.9986, 0.9997, 0.6229], ["Si", 0.168, 0.3352, 0.6215], ["Si", 0.3348, 0.6694, 0.6201], ["Si", 0.3358, 0.1672, 0.6218], ["Si", 0.4994, 0.499, 0.6201], ["Si", 0.6661, 0.8313, 0.6206], ["Si", 0.5009, 0.0019, 0.6203], ["Si", 0.6701, 0.3341, 0.6205], ["Si", 0.8333, 0.6635, 0.6202], ["Si", 0.8318, 0.1649, 0.6208], ["C", 0.1695, 0.6697, 0.6061], ["C", 0.334, 0.0011, 0.6071], ["C", 0.1678, 0.167, 0.6081], ["C", 0.334, 0.5013, 0.6068], ["C", 0.5015, 0.8353, 0.6066], ["C", 0.5016, 0.3333, 0.6071], ["C", 0.6666, 0.6654, 0.6065], ["C", 0.8331, 0.9984, 0.6071], ["C", 0.6669, 0.1671, 0.6064], ["C", 0.8348, 0.4992, 0.6059], ["C", 0.9998, 0.8335, 0.6078], ["C", 0.0008, 0.3333, 0.6069], ["Si", 0.1673, 0.6676, 0.5637], ["Si", 0.3331, 0.0002, 0.5642], ["Si", 0.1667, 0.1664, 0.5646], ["Si", 0.3331, 0.5, 0.5639], ["Si", 0.5003, 0.8338, 0.5638], ["Si", 0.5001, 0.3329, 0.564], ["Si", 0.6667, 0.6665, 0.5638], ["Si", 0.8334, 0.9993, 0.5642], ["Si", 0.6666, 0.1667, 0.5638], ["Si", 0.8333, 0.4996, 0.5635], ["Si", 1.0, 0.8336, 0.5645], ["Si", 0.0002, 0.333, 0.564], ["C", 0.1667, 0.5, 0.5497], ["C", 0.3333, 0.8333, 0.5497], ["C", 0.1667, 1.0, 0.5497], ["C", 0.3333, 0.3333, 0.5497], ["C", 0.5, 0.6667, 0.5497], ["C", 0.5, 0.1667, 0.5497], ["C", 0.6667, 0.5, 0.5497], ["C", 0.8333, 0.8333, 0.5497], ["C", 0.6667, 1.0, 0.5497], ["C", 0.8333, 0.3333, 0.5497], ["C", 0.0, 0.6667, 0.5497], ["C", 0.0, 0.1667, 0.5497], ["Si", 0.1667, 0.5, 0.5068], ["Si", 0.3333, 0.8333, 0.5068], ["Si", 0.1667, 1.0, 0.5068], ["Si", 0.3333, 0.3333, 0.5068], ["Si", 0.5, 0.6667, 0.5068], ["Si", 0.5, 0.1667, 0.5068], ["Si", 0.6667, 0.5, 0.5068], ["Si", 0.8333, 0.8333, 0.5068], ["Si", 0.6667, 1.0, 0.5068], ["Si", 0.8333, 0.3333, 0.5068], ["Si", 0.0, 0.6667, 0.5068], ["Si", 0.0, 0.1667, 0.5068], ["C", 0.1667, 0.6667, 0.4925], ["C", 0.3333, 0.0, 0.4925], ["C", 0.1667, 0.1667, 0.4925], ["C", 0.3333, 0.5, 0.4925], ["C", 0.5, 0.8333, 0.4925], ["C", 0.5, 0.3333, 0.4925], ["C", 0.6667, 0.6667, 0.4925], ["C", 0.8333, 0.0, 0.4925], ["C", 0.6667, 0.1667, 0.4925], ["C", 0.8333, 0.5, 0.4925], ["C", 0.0, 0.8333, 0.4925], ["C", 0.0, 0.3333, 0.4925], ["Si", 0.1667, 0.6667, 0.4497], ["Si", 0.3333, 0.0, 0.4497], ["Si", 0.1667, 0.1667, 0.4497], ["Si", 0.3333, 0.5, 0.4497], ["Si", 0.5, 0.8333, 0.4497], ["Si", 0.5, 0.3333, 0.4497], ["Si", 0.6667, 0.6667, 0.4497], ["Si", 0.8333, 0.0, 0.4497], ["Si", 0.6667, 0.1667, 0.4497], ["Si", 0.8333, 0.5, 0.4497], ["Si", 0.0, 0.8333, 0.4497], ["Si", 0.0, 0.3333, 0.4497], ["C", 1.0, 0.5, 0.4356], ["C", 0.1667, 0.8333, 0.4356], ["C", 0.0, 0.0, 0.4356], ["C", 0.1667, 0.3333, 0.4356], ["C", 0.3333, 0.6667, 0.4356], ["C", 0.3333, 0.1667, 0.4356], ["C", 0.5, 0.5, 0.4356], ["C", 0.6667, 0.8333, 0.4356], ["C", 0.5, 1.0, 0.4356], ["C", 0.6667, 0.3333, 0.4356], ["C", 0.8333, 0.6667, 0.4356], ["C", 0.8333, 0.1667, 0.4356], ["Si", 1.0, 0.5, 0.3927], ["Si", 0.1667, 0.8333, 0.3927], ["Si", 0.0, 0.0, 0.3927], ["Si", 0.1667, 0.3333, 0.3927], ["Si", 0.3333, 0.6667, 0.3927], ["Si", 0.3333, 0.1667, 0.3927], ["Si", 0.5, 0.5, 0.3927], ["Si", 0.6667, 0.8333, 0.3927], ["Si", 0.5, 1.0, 0.3927], ["Si", 0.6667, 0.3333, 0.3927], ["Si", 0.8333, 0.6667, 0.3927], ["Si", 0.8333, 0.1667, 0.3927], ["C", 0.1667, 0.6667, 0.3784], ["C", 0.3333, 0.0, 0.3784], ["C", 0.1667, 0.1667, 0.3784], ["C", 0.3333, 0.5, 0.3784], ["C", 0.5, 0.8333, 0.3784], ["C", 0.5, 0.3333, 0.3784], ["C", 0.6667, 0.6667, 0.3784], ["C", 0.8333, 0.0, 0.3784], ["C", 0.6667, 0.1667, 0.3784], ["C", 0.8333, 0.5, 0.3784], ["C", 0.0, 0.8333, 0.3784], ["C", 0.0, 0.3333, 0.3784], ["H", 0.1667, 0.6667, 0.3542], ["H", 0.3333, 0.0, 0.3542], ["H", 0.1667, 0.1667, 0.3542], ["H", 0.3333, 0.5, 0.3542], ["H", 0.5, 0.8333, 0.3542], ["H", 0.5, 0.3333, 0.3542], ["H", 0.6667, 0.6667, 0.3542], ["H", 0.8333, 0.0, 0.3542], ["H", 0.6667, 0.1667, 0.3542], ["H", 0.8333, 0.5, 0.3542], ["H", 0.0, 0.8333, 0.3542], ["H", 0.0, 0.3333, 0.3542], ["Si", 0.998, 0.4997, 0.9993], ["Si", 0.1629, 0.8283, 0.9995], ["Si", 0.9988, 0.0054, 0.9987], ["Si", 0.1675, 0.3368, 0.0005], ["Si", 0.3317, 0.6667, 0.0012], ["Si", 0.3302, 0.1664, 0.0007], ["Si", 0.5002, 0.5035, 0.0], ["Si", 0.6677, 0.835, 0.0017], ["Si", 0.4992, 0.001, 0.0004], ["Si", 0.6676, 0.333, 0.9996], ["Si", 0.8317, 0.6663, 0.9981], ["Si", 0.8313, 0.1675, 0.0003], ["C", 0.1642, 0.6647, 0.0142], ["C", 0.33, 0.9984, 0.014], ["C", 0.1656, 0.1686, 0.0144], ["C", 0.3333, 0.5016, 0.0148], ["C", 0.499, 0.8337, 0.0144], ["C", 0.4995, 0.3341, 0.013], ["C", 0.6679, 0.6678, 0.0143], ["C", 0.8332, 0.0022, 0.0145], ["C", 0.6655, 0.1665, 0.0146], ["C", 0.8333, 0.5016, 0.0137], ["C", 0.9987, 0.8354, 0.0122], ["C", 0.9988, 0.3342, 0.0137], ["Si", 0.1658, 0.6659, 0.057], ["Si", 0.3324, 0.9994, 0.0569], ["Si", 0.1662, 0.1667, 0.057], ["Si", 0.3333, 0.5001, 0.0572], ["Si", 0.4997, 0.8333, 0.0572], ["Si", 0.5, 0.3335, 0.0565], ["Si", 0.6672, 0.6666, 0.0569], ["Si", 0.8336, 0.0005, 0.0571], ["Si", 0.6665, 0.1665, 0.0571], ["Si", 0.8335, 0.5004, 0.0566], ["Si", 0.9996, 0.8338, 0.0561], ["Si", 0.9996, 0.3335, 0.0568], ["C", 0.1667, 0.5, 0.0712], ["C", 0.3333, 0.8333, 0.0712], ["C", 0.1667, 1.0, 0.0712], ["C", 0.3333, 0.3333, 0.0712], ["C", 0.5, 0.6667, 0.0712], ["C", 0.5, 0.1667, 0.0712], ["C", 0.6667, 0.5, 0.0712], ["C", 0.8333, 0.8333, 0.0712], ["C", 0.6667, 1.0, 0.0712], ["C", 0.8333, 0.3333, 0.0712], ["C", 0.0, 0.6667, 0.0712], ["C", 0.0, 0.1667, 0.0712], ["Si", 0.1667, 0.5, 0.1141], ["Si", 0.3333, 0.8333, 0.1141], ["Si", 0.1667, 1.0, 0.1141], ["Si", 0.3333, 0.3333, 0.1141], ["Si", 0.5, 0.6667, 0.1141], ["Si", 0.5, 0.1667, 0.1141], ["Si", 0.6667, 0.5, 0.1141], ["Si", 0.8333, 0.8333, 0.1141], ["Si", 0.6667, 1.0, 0.1141], ["Si", 0.8333, 0.3333, 0.1141], ["Si", 0.0, 0.6667, 0.1141], ["Si", 0.0, 0.1667, 0.1141], ["C", 0.1667, 0.6667, 0.1284], ["C", 0.3333, 0.0, 0.1284], ["C", 0.1667, 0.1667, 0.1284], ["C", 0.3333, 0.5, 0.1284], ["C", 0.5, 0.8333, 0.1284], ["C", 0.5, 0.3333, 0.1284], ["C", 0.6667, 0.6667, 0.1284], ["C", 0.8333, 0.0, 0.1284], ["C", 0.6667, 0.1667, 0.1284], ["C", 0.8333, 0.5, 0.1284], ["C", 0.0, 0.8333, 0.1284], ["C", 0.0, 0.3333, 0.1284], ["Si", 0.1667, 0.6667, 0.1712], ["Si", 0.3333, 0.0, 0.1712], ["Si", 0.1667, 0.1667, 0.1712], ["Si", 0.3333, 0.5, 0.1712], ["Si", 0.5, 0.8333, 0.1712], ["Si", 0.5, 0.3333, 0.1712], ["Si", 0.6667, 0.6667, 0.1712], ["Si", 0.8333, 0.0, 0.1712], ["Si", 0.6667, 0.1667, 0.1712], ["Si", 0.8333, 0.5, 0.1712], ["Si", 0.0, 0.8333, 0.1712], ["Si", 0.0, 0.3333, 0.1712], ["C", 1.0, 0.5, 0.1853], ["C", 0.1667, 0.8333, 0.1853], ["C", 0.0, 0.0, 0.1853], ["C", 0.1667, 0.3333, 0.1853], ["C", 0.3333, 0.6667, 0.1853], ["C", 0.3333, 0.1667, 0.1853], ["C", 0.5, 0.5, 0.1853], ["C", 0.6667, 0.8333, 0.1853], ["C", 0.5, 1.0, 0.1853], ["C", 0.6667, 0.3333, 0.1853], ["C", 0.8333, 0.6667, 0.1853], ["C", 0.8333, 0.1667, 0.1853], ["Si", 1.0, 0.5, 0.2282], ["Si", 0.1667, 0.8333, 0.2282], ["Si", 0.0, 0.0, 0.2282], ["Si", 0.1667, 0.3333, 0.2282], ["Si", 0.3333, 0.6667, 0.2282], ["Si", 0.3333, 0.1667, 0.2282], ["Si", 0.5, 0.5, 0.2282], ["Si", 0.6667, 0.8333, 0.2282], ["Si", 0.5, 1.0, 0.2282], ["Si", 0.6667, 0.3333, 0.2282], ["Si", 0.8333, 0.6667, 0.2282], ["Si", 0.8333, 0.1667, 0.2282], ["C", 0.1667, 0.6667, 0.2425], ["C", 0.3333, 0.0, 0.2425], ["C", 0.1667, 0.1667, 0.2425], ["C", 0.3333, 0.5, 0.2425], ["C", 0.5, 0.8333, 0.2425], ["C", 0.5, 0.3333, 0.2425], ["C", 0.6667, 0.6667, 0.2425], ["C", 0.8333, 0.0, 0.2425], ["C", 0.6667, 0.1667, 0.2425], ["C", 0.8333, 0.5, 0.2425], ["C", 0.0, 0.8333, 0.2425], ["C", 0.0, 0.3333, 0.2425], ["H", 0.1667, 0.6667, 0.2667], ["H", 0.3333, 0.0, 0.2667], ["H", 0.1667, 0.1667, 0.2667], ["H", 0.3333, 0.5, 0.2667], ["H", 0.5, 0.8333, 0.2667], ["H", 0.5, 0.3333, 0.2667], ["H", 0.6667, 0.6667, 0.2667], ["H", 0.8333, 0.0, 0.2667], ["H", 0.6667, 0.1667, 0.2667], ["H", 0.8333, 0.5, 0.2667], ["H", 0.0, 0.8333, 0.2667], ["H", 0.0, 0.3333, 0.2667], ["O", 0.9818, 0.3645, 0.7022], ["Zr", 0.8203, 0.336, 0.9318], ["O", 0.8024, 0.6228, 0.7126], ["O", 0.7941, 0.269, 0.7738], ["O", 0.5265, 0.1339, 0.849], ["O", 0.2391, 0.8565, 0.7887], ["O", 0.8336, 0.0426, 0.7201], ["O", 0.8386, 0.8573, 0.9126], ["O", 0.3305, 0.6654, 0.9633], ["O", 0.1125, 0.298, 0.8289], ["O", 0.3235, 0.5792, 0.9089], ["O", 0.8289, 0.6615, 0.9611], ["Zr", 0.9885, 0.3421, 0.7936], ["O", 0.4371, 0.3483, 0.8445], ["O", 0.9208, 0.0186, 0.8504], ["O", 0.1754, 0.3425, 0.9634], ["O", 0.1137, 0.5601, 0.786], ["O", 0.5192, 0.4714, 0.7158], ["Zr", 0.0781, 0.703, 0.7598], ["Zr", 0.1733, 0.5542, 0.6907], ["O", 0.6498, 0.8116, 0.658], ["Zr", 0.0088, 0.9391, 0.8829], ["O", 0.4632, 0.1114, 0.9045], ["Zr", 0.3352, 0.3324, 0.6914], ["Zr", 0.5497, 0.1736, 0.692], ["O", 0.4621, 0.8464, 0.8498], ["Zr", 0.8613, 0.4897, 0.6899], ["O", 0.5971, 0.8746, 0.9121], ["O", 0.1867, 0.0276, 0.9106], ["Y", 0.9534, 0.2542, 0.8703], ["Zr", 0.5056, 0.6756, 0.9363], ["O", 0.7596, 0.1503, 0.9017], ["Zr", 0.661, 0.6439, 0.6865], ["O", 0.4954, 0.4936, 0.6578], ["O", 0.1575, 0.9099, 0.7393], ["O", 0.5545, 0.3274, 0.7904], ["O", 0.8552, 0.3039, 0.8306], ["O", 0.7048, 0.3351, 0.7163], ["O", 0.1493, 0.1731, 0.7069], ["O", 0.18, 0.0447, 0.8496], ["O", 0.5947, 0.6056, 0.9035], ["O", 0.3884, 0.155, 0.7184], ["O", 0.5635, 0.0202, 0.7155], ["Zr", 0.5022, 0.8439, 0.6883], ["O", 0.4899, 0.001, 0.9636], ["O", 0.1661, 0.8115, 0.9621], ["Zr", 0.6413, 0.225, 0.8107], ["O", 0.5547, 0.561, 0.7736], ["Y", 0.1528, 0.9752, 0.6925], ["Zr", 0.1756, 0.6178, 0.928], ["O", 0.9619, 0.7357, 0.8869], ["O", 0.0477, 0.6199, 0.7152], ["O", 0.5039, 0.0051, 0.6581], ["O", 0.3132, 0.1536, 0.9631], ["O", 0.9317, 0.1206, 0.7855], ["O", 0.9965, 0.0305, 0.9618], ["O", 0.2533, 0.1591, 0.7897], ["O", 0.9978, 0.006, 0.6601], ["Zr", 0.3665, 0.1743, 0.8712], ["O", 0.2738, 0.4379, 0.7706], ["O", 0.8255, 0.1575, 0.6572], ["O", 0.2844, 0.4723, 0.7102], ["O", 0.5965, 0.7528, 0.7139], ["O", 0.306, 0.8233, 0.909], ["O", 0.3149, 0.3053, 0.8985], ["Zr", 0.0616, 0.1014, 0.8155], ["O", 0.5198, 0.0571, 0.7831], ["O", 0.6817, 0.329, 0.9633], ["O", 0.6786, 0.3354, 0.6582], ["Y", 0.3574, 0.7431, 0.8081], ["O", 0.7602, 0.4433, 0.9062], ["Zr", 0.3986, 0.4069, 0.8002], ["Zr", 0.3256, 0.9842, 0.9381], ["O", 0.5017, 0.5229, 0.9634], ["O", 0.3388, 0.6791, 0.6576], ["Y", 0.416, 0.5115, 0.8715], ["Zr", 0.3281, 0.0478, 0.7662], ["Zr", 0.4306, 0.6043, 0.7449], ["O", 0.0041, 0.136, 0.9068], ["O", 0.0227, 0.4356, 0.905], ["Zr", 0.5212, 0.9718, 0.884], ["O", 0.3469, 0.1735, 0.6601], ["O", 0.8279, 0.1685, 0.9626], ["O", 0.1717, 0.8408, 0.6588], ["O", 0.0001, 0.498, 0.9613], ["Y", 0.6886, 0.4811, 0.7534], ["Zr", 0.8024, 0.0069, 0.9314], ["Zr", 0.1814, 0.2038, 0.9343], ["O", 0.8889, 0.6352, 0.7742], ["Y", 0.6977, 0.023, 0.7571], ["O", 0.6696, 0.8401, 0.9644], ["Zr", 0.9638, 0.171, 0.6906], ["Zr", 0.7945, 0.6396, 0.9162], ["O", 0.1747, 0.3445, 0.6589], ["O", 0.0124, 0.5203, 0.6559], ["O", 0.501, 0.7896, 0.7702], ["O", 0.3926, 0.5644, 0.8257], ["O", 0.8185, 0.6416, 0.6571], ["O", 0.3344, 0.728, 0.7159]]}, "definitions": "The barrier for holes is the channel's valence edge less the insulator's, and that for electrons is the insulator's conduction edge less the channel's. By our own rule, the glass's valence edge passes over one filled level for every 20 anions, which in oxides usually puts it 0.2 to 0.7 eV under the highest, and with nitrogen can put it further. Its conduction edge passes over up to as many empty levels that are spread over fewer than ten atoms.", "run_times": ["r²SCAN and HSE06 on the channel's crystal (8 atoms): 8 s on 16 vCPUs (Intel Xeon).", "melt, quench and vibrations of the glass with PET-MAD, 6 runs (87 atoms): 726 to 2,023 s each on 4 vCPUs (AMD EPYC, Intel Xeon).", "r²SCAN relaxation of the glass in the DFT code, 6 runs (87 atoms): 100 to 357 s each on 16 vCPUs (AMD EPYC, Intel Xeon).", "levels of the glass in the DFT code, once with HSE06 and twice with dielectric-dependent PBE0, 6 runs (87 atoms): 132 to 382 s each on 16 vCPUs (AMD EPYC).", "melt and quench of the insulator on the channel with PET-MAD, 10 runs (267 atoms): 751 to 1,616 s each on 16 vCPUs (AMD EPYC, Intel Xeon).", "r²SCAN relaxation of the stack in the DFT code, 10 runs (363 atoms): 174 to 287 s each on 16 vCPUs (AMD EPYC, Intel Xeon)."]}